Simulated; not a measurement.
{"formula": "TiZn4", "space_group": "Imma", "property": "Bader charges", "method": {"name": "r²SCAN, with Bader's analysis of the density", "program": "our DFT code", "known_error": "In our tests on over 100 crystals, our DFT code's and VASP's mean charges of an element differed by 0.01 e in the median, and by about 0.3 e at most, in perchlorates, where our DFT code's match a calculation with all the electrons."}, "notes": ["A Bader charge is not an oxidation state: in a salt it's usually smaller, and in an alloy it also counts how the atoms share the space.", "Our own script averages the atoms' charges, and gives any maximum of the density on a bond between two like atoms of a non-metal or metalloid to those atoms.", "Electrons between the atoms, as in an electride, count as an atom's unless the density has a maximum there."], "values": {"mean_charges_e": {"Ti": 1.25, "Zn": -0.31}, "mean_basin_volumes_Å3": {"Ti": 11.3, "Zn": 15.4}}, "structure": {"cell": {"a": 4.122, "b": 5.55, "c": 12.741}, "sites": [["Ti", "4e", 0, 0.25, 0.3932], ["Zn", "4a", 0, 0, 0], ["Zn", "4e", 0, 0.25, 0.61], ["Zn", "8h", 0, 0.0062, 0.1986]], "relaxed_in": "r²SCAN", "starting_structure": "a calculated one from the Alexandria database"}, "ground_state": {"method": "r²SCAN", "program": "our DFT code", "energy_above_hull_meV_per_atom": 21, "magnetic_order": "none"}, "run_times": {"this_property": ["Our DFT code, r²SCAN single point with Bader charges (10 atoms, 576 k-points): 40 s on 4 vCPUs (AMD EPYC)."]}}